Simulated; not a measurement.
{"formula": "Ca2TaWN5", "space_group": "Cmc2_1", "property": "elastic stiffness", "method": {"name": "r²SCAN, from the stresses under strains of about 1% with the atoms relaxed, at 0 K", "program": "dft", "known_error": "In our tests of r²SCAN on semiconductors and insulators without moments, the bulk modulus was typically 6% from the measured one (167 crystals), and the shear modulus 4%, mostly too high (57)."}, "notes": ["The constants are the independent ones, in Voigt's notation, with x along a and y in the plane of a and b.", "The first three moduli are a polycrystal's, as Hill's means of Reuss's and Voigt's bounds, and they give the sound speeds and the Debye temperature. The hydrostatic bulk modulus is a single crystal's, in the limit of zero pressure. The minimum conductivity is Cahill's estimate of what vibrations alone would carry in the same solid fully disordered, at high temperature, and isn't the crystal's.", "An elastically stable crystal can still have unstable vibrations.", "The values leave out spin–orbit coupling.", "The remaining notes are on the crystal's structure and ground state.", "The gap in r²SCAN is typically 20 to 30% too narrow, by our tests."], "caution": "Some of these results are doubtful; see the notes after them.", "values": {"bulk_modulus_GPa": 62.5, "shear_modulus_GPa": 48.0, "young_modulus_GPa": 115, "poisson_ratio": 0.19, "elastically_stable": true, "elastic_constants_GPa": {"C11": 272, "C12": 16.4, "C13": 30.5, "C22": 56.7, "C23": 56.9, "C33": 128, "C44": 63.2, "C55": 40.0, "C66": 80.6}, "density_g_per_cm3": 7.09, "hydrostatic_bulk_modulus_GPa": 51.1, "bulk_modulus_bounds_GPa": [51.1, 73.8], "shear_modulus_bounds_GPa": [35.6, 60.3], "universal_anisotropy_index": 3.9, "bulk_over_shear_modulus": 1.3, "young_moduli_along_x_y_z_GPa": [265, 31.3, 69.9], "linear_compressibilities_along_x_y_z_per_TPa": [2.69, 17.4, -0.58], "longitudinal_sound_speed_km_per_s": 4.22, "transverse_sound_speed_km_per_s": 2.6, "mean_sound_speed_km_per_s": 2.87, "debye_temperature_K": 360, "minimum_lattice_thermal_conductivity_W_per_m_K": 0.93}, "structure": {"cell": {"a": 3.286, "b": 13.36, "c": 10.987}, "sites": [["Ca", "4a", 0, 0.0917, 0], ["Ca", "4a", 0, 0.1481, 0.3468], ["Ta", "4a", 0, 0.2284, 0.6222], ["W", "4a", 0, 0.4517, 0.2266], ["N", "4a", 0, 0.0478, 0.6367], ["N", "4a", 0, 0.2754, 0.0108], ["N", "4a", 0, 0.3138, 0.2584], ["N", "4a", 0, 0.3655, 0.6622], ["N", "4a", 0, 0.4941, 0.8765]], "relaxed_in": "r²SCAN", "starting_structure": "a calculated one from the Alexandria database"}, "ground_state": {"method": "r²SCAN", "program": "dft", "energy_above_hull_meV_per_atom": 62, "magnetic_order": "none"}, "notes_on_the_results": {"notes": ["The crystal is so anisotropic that its polycrystal's moduli are only a rough guide."]}, "run_times": {"this_property": ["r²SCAN relaxation in a fixed cell for the elastic constants, 7 runs (18 atoms, 96 k-points): from 28 s to 51 s (both of those: 6 steps) on 16 vCPUs (Intel Xeon), summing to 4.6 min."]}}